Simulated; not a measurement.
{"formula": "CrVO3", "space_group": "R3c", "property": "relaxed structure and formation energy", "method": {"name": "r²SCAN+U (U = 1 eV on Cr and 1 eV on V)", "program": "dft", "known_error": "On oxides and halides with a U in our tests, it missed measured formation enthalpies by 0.03 eV per atom and volumes by 1% on average. Its competing phases and elements may have used any of our builds. Put on one zero, their energies agreed within 0.13 meV per atom in nine of ten, but about one magnetic run in fifty ended in another state."}, "notes": ["A learned potential took the relaxation's first steps, and DFT finished it. No distortion of lower symmetry was looked for, except any that an order of spins or orbitals brings, so the crystal may be unstable against one.", "The hull is built from a list of measured and predicted phases of these elements, in the same method. Most of those were relaxed by a learned potential and then loosely by DFT, which in a few left the potential's cell as it was.", "The energies of the metals with a U, and of O₂, F₂ and Cl₂, each have a shift that is fitted to measured formation enthalpies.", "The formation energy is relative to Cr's fitted energy, V's fitted energy and O₂'s fitted energy.", "The relaxed crystal is itself among the listed phases, one from the Materials Project.", "In our tests on oxides, the gap in r²SCAN with a U missed measured ones by 0.5 eV on average, and was about as often too wide as too narrow.", "r²SCAN+U can choose the wrong magnetic order, or give one to a crystal that really has none."], "caution": "Some of these results are doubtful; see the notes after them.", "structure": {"cell": {"a": 4.991, "c": 13.795}, "sites": [["Cr", "6a", 0, 0, 0], ["V", "6a", 0, 0, 0.1975], ["O", "18b", 0.0052, 0.3093, 0.0968]], "relaxed_in": "r²SCAN+U (U = 1 eV on Cr and 1 eV on V)", "before_relaxation": {"source": "a calculated one from the Materials Project", "space_group": "R3c", "cell": {"a": 5.03, "c": 13.65}, "sites": [["Cr", "6a", 0, 0, 0], ["V", "6a", 0, 0, 0.2012], ["O", "18b", 0.0037, 0.3064, 0.0995]]}}, "values": {"formation_energy_eV_per_atom": -2.438, "energy_above_hull_meV_per_atom": 8, "band_gap_eV": 1.54, "gap_is_direct": false, "least_direct_gap_eV": 1.56, "density_g_per_cm3": 5.05, "volume_Å3_per_atom": 9.92, "magnetic_order": "antiferromagnetic", "kind_of_order_is_decided_in_this_method": false, "net_moment_μB_per_formula_unit": 0.0, "dimensions_of_bonding": 3, "is_polar": true, "nearest_neighbours_Å": {"Cr–O": 1.97, "V–O": 1.98}, "neighbours": {"Cr": "6 O (3 at 1.97 and 3 at 2.03 Å) [CrO₆ octahedron, angles 81 to 98°]", "V": "6 O (3 at 1.98 and 3 at 2.07 Å) [VO₆ octahedron, angles 80 to 100°]", "O": "2 Cr at 1.97 and 2.03 Å and 2 V at 1.98 and 2.07 Å"}, "shortest_distances_of_other_pairs_Å": {"Cr–V": 2.72, "Cr–Cr": 3.69, "V–V": 3.69}, "lowest_mixture_of_other_formulas": [{"formula": "Cr2O3", "space_group": "R-3c", "share_of_atoms": 0.5, "formation_energy_eV_per_atom": -2.375, "structure_is_from": "the Materials Project"}, {"formula": "V2O3", "space_group": "C2/c", "share_of_atoms": 0.5, "formation_energy_eV_per_atom": -2.517, "structure_is_from": "the Materials Project"}], "energy_above_that_mixture_meV_per_atom": 8}, "notes_on_the_results": {"notes": ["Through its 6 O, Cr shares a face with 1 V, edges with 3 V, and corners with 6 Cr (Cr–O–Cr 134°) and 3 V. Through its 6 O, V shares a face with 1 Cr, edges with 3 Cr, and corners with 3 Cr and 6 V (V–O–V 132°).", "Another structure of this formula, one from the Materials Project in space group C2, lies 1 meV per atom below the crystal, which counts as a tie, and has nearly the same volume.", "The magnetic order is undecided, since the runs disagree on how the lowest states rank.", "In rougher runs, whose k-points may differ, another magnetic order lies only 1.3 meV per Cr or V atom below the one that is given, and has a gap in r²SCAN+U that is about 0.7 eV narrower.", "Occupations of the d shells' natural orbitals, out of 1 for each spin, with U = 1 eV on Cr and 1 eV on V: Cr, majority 0.98 × 2, 0.97, 0.32 × 2 and minority 0.24 × 2, 0.11, 0.09 × 2; V, majority 0.97 × 2, 0.25 × 2, 0.14 and minority 0.22 × 2, 0.11, 0.08 × 2.", "The electrons with a U may settle in several states, and this is the lowest that a search found in this cell.", "The band gap is indirect, from a point near k = (0.33, 0.17, 0.8) to a point near k = (0.25, 0.33, 0.67). The least direct gap lies at a point near k = (0.32, 0.26, 0.8). Here k is in the reciprocal axes of the conventional cell."]}, "run_times": {"relaxation_and_ground_state": ["r²SCAN+U single point, 18 runs: from 5 s (10 atoms, 4×4×4 k-mesh, light settings) to 68 s (20 atoms, 32 k-points, spin-polarised, light settings) on 4 vCPUs, summing to 3.8 min.", "r²SCAN+U search for the lowest filling of the orbitals, 2 runs (10 atoms, 3×3×3 k-mesh, spin-polarised, light settings): 7 to 34 s each on 4 vCPUs (Intel Xeon).", "r²SCAN+U relaxation, 5 runs (spin-polarised): from 15 s (10 atoms, 6×6×6 k-mesh, 6 steps) to 69 s (20 atoms, 48 k-points, 8 steps) on 4 vCPUs, summing to 2.6 min.", "r²SCAN+U single point with band energies, 3 runs (10 atoms, 432 k-points, spin-polarised): from 30 s (bands at 142 k-points) to 46 s (bands at 76 k-points) on 4 vCPUs, summing to 1.9 min.", "Together these used 36 vCPU-minutes."]}}